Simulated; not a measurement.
{"formula": "Ba2CaBi2", "space_group": "Cmc2_1", "property": "lattice thermal conductivity", "of": {"temperature_K": 300}, "method": {"name": "the phonons' Boltzmann equation with three-phonon, four-phonon and isotope scattering, and wave-like tunnelling between branches, on forces from r²SCAN+rVV10", "program": "The DFT code, phono3py 4.13 and FourPhonon 1.3, with our own scripts for the force constants", "known_error": "In our test of r²SCAN near 300 K on 44 crystals that are bonded in three dimensions, it lay typically 13% above single crystals' measured values and 50% above polycrystals', and one in ten was off by a factor of 2."}, "notes": ["Ba and Ca are ordered here on sites with like surroundings, over which a real sample may mix them at random. The conductivity is the ordered model's. Scattering by disorder is left out, so the disordered alloy's may be several times lower, above all where it mixes unlike masses.", "The conductivity is a mean over directions, for the perfect lattice as it is at 0 K, whether or not that survives to this temperature.", "The force constants were fitted to the forces in 142 randomly displaced supercells, with Born charges found by perturbation theory with r²SCAN.", "The strongest bonds set the cubic forces' share, which says little of a loosely held atom.", "The carriers' medians are weighted by the heat that each mode carries, and that of the free path needn't be the product of the other two. These medians follow whichever modes still carry the heat, so more scattering can raise them.", "Branches are counted from the lowest at each wavevector.", "The phonons' mesh has 810 wavevectors, and a listed mode's share of the heat is that of all its equivalent wavevectors together. The modes nearest Γ also stand for the longer waves that the mesh misses, so their shares, and those of the lowest frequencies, depend on the mesh.", "Tunnelling between branches is in the conductivity, and is left out of the shares of the heat and of the medians.", "An element's sites are numbered in the order in which the structure lists them.", "Wavevectors q are in the reciprocal axes of the conventional cell. After ≡ comes the shortest equivalent one.", "The vibrations are calculated without spin–orbit coupling, which can shift them with such heavy atoms.", "The remaining notes are on the crystal's structure and ground state.", "Without spin–orbit coupling, the gap in r²SCAN+rVV10 of a compound of Pb, Bi or Po can be far wider than the real one, as it is in PbTe and Bi₂Te₃.", "With spin–orbit coupling a gap in r²SCAN+rVV10 is usually too narrow, so it needn't be nearer the real one than the gap without."], "values": {"conductivity_W_per_m_K": 1.0, "conductivity_by_axis_W_per_m_K": {"a": 1.3, "b": 0.87, "c": 0.98}, "isotopically_pure_conductivity_W_per_m_K": 1.0, "conductivity_in_100_nm_grains_W_per_m_K": 0.77, "conductivity_by_axis_within_one_100_nm_grain_W_per_m_K": {"a": 0.97, "b": 0.59, "c": 0.76}, "frequency_below_which_heat_is_carried_in_100_nm_grains_cm-1": {"50%": 31, "90%": 64}, "percent_of_heat_by_the_lowest_three_branches_in_100_nm_grains": 59, "lattice_thermal_diffusivity_mm2_per_s": 1.1, "isochoric_heat_capacity_MJ_per_m3_K": 0.94, "heat_carriers": {"median_free_path_nm": 20, "median_speed_km_per_s": 1.2, "median_lifetime_ps": 15, "percent_of_heat_capacity_that_carries_half_the_heat": 1.6}, "frequency_below_which_heat_is_carried_cm-1": {"50%": 25, "90%": 57}, "percent_of_heat_by_frequency_cm-1": {"0 to 10": 11, "10 to 20": 27, "20 to 30": 21, "30 to 40": 14, "40 to 50": 10, "50 to 60": 9, "60 to 70": 3, "70 to 80": 2, "over 80": 3}, "percent_of_heat_by_branch": {"1": 25, "2": 20, "3": 23, "4": 4, "5": 5, "6": 6, "7 to 30": 16}, "modes_that_carry_the_most_heat": [{"branch": 3, "at": "q = (0, 1/3, 1/9)", "equivalent_wavevectors": 4, "frequency_cm-1": 19, "speed_km_per_s": 2.5, "lifetime_ps": 46, "percent_of_heat": 2.4}, {"branch": 3, "at": "q = (1/15, 0, 0)", "equivalent_wavevectors": 2, "frequency_cm-1": 13, "speed_km_per_s": 3.0, "lifetime_ps": 69, "percent_of_heat": 2.3}, {"branch": 3, "at": "q = (0, 1/3, 0)", "equivalent_wavevectors": 2, "frequency_cm-1": 16, "speed_km_per_s": 2.6, "lifetime_ps": 55, "percent_of_heat": 2.2}, {"branch": 1, "at": "q = (0, 0, 1/9)", "equivalent_wavevectors": 2, "frequency_cm-1": 6, "speed_km_per_s": 1.4, "lifetime_ps": 280, "percent_of_heat": 2.1}, {"branch": 1, "at": "q = (0, 1/3, 0)", "equivalent_wavevectors": 2, "frequency_cm-1": 8, "speed_km_per_s": 1.4, "lifetime_ps": 180, "percent_of_heat": 2.1}, {"branch": 2, "at": "q = (1/15, 1/3, 1/9)", "equivalent_wavevectors": 8, "frequency_cm-1": 13, "speed_km_per_s": 1.6, "lifetime_ps": 52, "percent_of_heat": 1.9}, {"branch": 3, "at": "q = (1/15, 1/3, 1/9)", "equivalent_wavevectors": 8, "frequency_cm-1": 24, "speed_km_per_s": 2.7, "lifetime_ps": 16, "percent_of_heat": 1.8}, {"branch": 1, "at": "q = (1/15, 0, 1/9)", "equivalent_wavevectors": 4, "frequency_cm-1": 7, "speed_km_per_s": 1.2, "lifetime_ps": 150, "percent_of_heat": 1.6}], "heat_capacity_weighted_anharmonic_linewidth_percent_of_frequency": 1.5, "cubic_forces_at_classical_thermal_displacements_percent_of_harmonic": 19, "four_phonon_percent_of_heat_carrying_phonons_scattering": 8, "tunnelling_percent_of_conductivity": 6}, "structure": {"cell": {"a": 5.169, "b": 19.292, "c": 8.694}, "sites": [["Ba", "4a", 0, 0.0361, 0], ["Ba", "4a", 0, 0.2018, 0.3338], ["Ca", "4a", 0, 0.404, 0.1521], ["Bi", "4a", 0, 0.1762, 0.7428], ["Bi", "4a", 0, 0.438, 0.7903]], "relaxed_in": "r²SCAN+rVV10", "starting_structure": "a calculated one from the Alexandria database"}, "ground_state": {"method": "r²SCAN+rVV10", "program": "dft", "energy_above_hull_meV_per_atom": 1, "magnetic_order": "none"}, "notes_on_the_results": {"notes": ["The conductivity would be 9% higher without four-phonon scattering, and 1% lower in the relaxation-time approximation.", "Our own correction for the longest sound waves, which phono3py's mesh samples poorly, gives 11% of the conductivity.", "The grains' walls are taken to scatter every phonon. The conductivity in grains includes 0.06 W/(m K) of tunnelling, which was calculated again with the walls' scattering added to the modes' widths. The values by axis within one grain include tunnelling.", "Tunnelling isn't calculated again for the mean values without four-phonon scattering and with one isotope of each element, but is held at 0.06 W/(m K).", "By the fitted force constants, the lowest optical mode at Γ is 38 cm⁻¹, moving the atoms mostly along b, with 73% of its kinetic energy on Bi (39% on Bi2 and 34% on Bi1) and 25% on Ba (17% on Ba2); and the lowest mode of the waves that double the cell, at q = (1, 0, 1/2) ≡ (0, 1, 1/2), is 17 cm⁻¹, with 53% of its kinetic energy on Bi (38% on Bi1 and 15% on Bi2) and 43% on Ba (30% on Ba2 and 13% on Ba1). Under 40 cm⁻¹ the fit can be off by tens of cm⁻¹, and can hide a weak instability. A mode can be low because its atoms are heavy, so these shares needn't show which atom is held most loosely.", "A separate calculation of its harmonic spectrum, by frozen waves, found no imaginary mode at its own wavevectors."]}, "run_times": {"this_property": ["Drawing of randomly displaced supercells: 1 s on 4 vCPUs (AMD EPYC).", "r²SCAN+rVV10 single point, 146 runs: from 8 s (30 atoms, 8 k-points) to 32 s (50 atoms, 8 k-points) on 16 vCPUs (AMD EPYC), summing to 38 min.", "r²SCAN DFPT permittivity and Born charges with their ground state (10 atoms, 48 k-points, 324-point k-mesh for the density and further k-points of its own for the field's response): 1.9 min on 16 vCPUs (AMD EPYC).", "phono3py and FourPhonon, phonon Boltzmann transport with three-phonon scattering and randomly sampled four-phonon processes, after a fit of force constants to given forces (10 atoms, 810 three-phonon q-points): 2.3 min on 16 vCPUs (AMD EPYC).", "Together these used 11 vCPU-hours."]}}